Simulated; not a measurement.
{"material": "amorphous SiO₂/largely crystalline HfO₂ with an oxide layer of 50% Al and 50% Ga", "family": "dipole layers between amorphous silica and largely crystalline hafnia", "design": {"dopant": "Ga", "codopant": "Al", "share": 50}, "added_cations_1e14_per_cm2": {"Al": 3.63, "Ga": 3.63}, "method": "Learned potentials made this structure. NEP89 quenched the two films, and PET-MAD relaxed them, and then, with every mass set to 25 u, melted the middle of the stack at 5000 K, held it at 3200 K for 4.5 ps, cooled it to 1400 K in 9 ps and then to 100 K, and relaxed it. r²SCAN at 500 eV (PAW, Γ point, dipole correction) then relaxed it for up to 12 steps, towards 0.12 eV/Å. Atoms tagged 0 stayed where the potentials put them, and those tagged 2 moved as one body. The undoped stacks' and crystalline oxides' values were calculated beforehand in the DFT code, with the same PAW files. A threshold shift is the vacuum step of a blank, which is the same stack with a layer of HfO₂, less this stack's.", "check_against_measurements": "This method missed its check: for six elements, differences between mean shifts were 0.32 V off, where 0.25 was allowed and predicting no change gives 0.44. That supports a large change's direction, and not its size. The other quantities are unchecked. Measured with Al alone, in other stacks: +40 mV for each 10¹⁴/cm² (Suarez-Segovia et al., IEEE Electron Device Letters), and +0.12 V for 0.56 nm of its oxide (Zheng et al., IEEE Transactions on Electron Devices, 2022). No measured shift was compared for Ga.", "limits": "There is no silicon channel, gate metal or fixed charge, and the layer was put at the interface by hand. The potentials have no explicit long-range electrostatics. PET-MAD's energies favour large dipoles more than r²SCAN's do, so it probably exaggerates differences between layers. The slab's free faces can set its gap. The melt's height is fixed by an assumed volume for each oxide, which the added thickness mostly repeats.", "note": "This is one small glass. Its step scatters from glass to glass by 0.6 to 1.2 V, depending on the layer, so only the mean of many is a prediction. A state's shares are as the DFT code divides it among the atoms, and another division would give other shares.", "zero_of_the_shifts": "The blank only adds HfO₂ to HfO₂, which should shift nothing, yet its vacuum step lies 0.26 ± 0.05 V from that of the stack with no layer, for an unknown cause. So the zero of these shifts is unsure by about that much, and those from the blank were mostly more negative than the measured ones.", "threshold_shift_of_all_cells_V": {"mean": 0.173, "standard_error": 0.076, "cells": 128, "mean_from_the_stack_with_no_layer": 0.437}, "r2SCAN": {"vacuum_step_hafnia_less_silica_eV": -1.989, "slab_gap_eV": 3.902, "highest_filled_state_shares": {"O": 0.95, "Si": 0.03, "Hf": 0.0, "Al": 0.02, "Ga": 0.0}, "lowest_empty_state_shares": {"O": 0.4, "Si": 0.0, "Hf": 0.6, "Al": 0.0, "Ga": 0.0}, "threshold_shift_V": 0.371, "largest_force_left_eV_per_angstrom": 0.046, "dopants": {"Al": {"effective_coordination_number": 4.1, "oxygen_bond_angstrom": 1.772, "share_of_its_oxygens_on_Si": 0.5, "share_of_its_oxygens_on_Hf": 0.36}, "Ga": {"effective_coordination_number": 4.11, "oxygen_bond_angstrom": 1.874, "share_of_its_oxygens_on_Si": 0.43, "share_of_its_oxygens_on_Hf": 0.5}}, "Si_O_Si_bridges": 42, "oxygens_on_one_Si": 12, "O_O_bonds": 0}, "structure_from_the_learned_potentials": {"cell_angstrom": [10.5, 10.5, 29.0], "elements": "O O O O O O Si Si O Si Si O Si Si O O O Si O O O O O Si O Si O O O O O O Si O O Si Si Si O Si O O O O Si O O O Si O O Si Si Si O Si O O O Si O Si O O O Si O O O Si O O O Hf O Hf O O Hf O O O O O Hf Hf O O O O O O Hf O Hf O O O O Hf O O O O O O Hf Hf Hf Hf O O Hf O O O Hf Hf O O O Hf O O O Hf Hf Hf O Hf O O O Hf Hf O O Hf O O O O O Hf O O O O Al Ga O Ga Al Ga O O O O O Al O Ga Al O", "tags": "01001011010111000000111110000110010111011001010100001110001000111111111121122112221212221211211211112221111212112222212221212222212112111211211111111111111111111111", "positions_angstrom": [[6.141, 8.973, 7.67], [0.111, 3.19, 13.079], [9.391, 1.949, 9.43], [10.166, 5.298, 6.624], [0.885, 7.748, 10.271], [6.963, 2.756, 8.782], [8.362, 3.211, 9.544], [10.311, 1.997, 14.18], [1.742, 6.793, 5.852], [4.764, 8.932, 10.843], [8.683, 5.002, 7.23], [8.65, 10.467, 11.437], [7.115, 4.203, 12.049], [3.757, 9.896, 13.551], [5.403, 3.307, 6.825], [3.148, 7.397, 8.029], [1.824, 9.548, 8.353], [3.17, 6.574, 6.624], [3.683, 3.306, 8.802], [4.172, 9.455, 9.419], [6.11, 9.732, 11.229], [7.681, 5.315, 13.155], [9.213, 6.89, 11.606], [3.27, 3.635, 10.408], [5.128, 7.381, 10.553], [0.199, 6.823, 6.374], [8.494, 9.266, 6.946], [4.538, 7.1, 5.896], [6.724, 8.22, 5.375], [4.206, 2.787, 11.439], [6.426, 2.897, 12.697], [7.877, 6.436, 7.009], [0.592, 8.653, 8.94], [1.772, 3.455, 11.006], [10.077, 9.801, 9.423], [9.017, 0.38, 9.915], [0.338, 7.19, 11.712], [7.394, 9.779, 12.221], [7.638, 0.006, 9.184], [8.33, 6.861, 12.941], [4.808, 9.307, 14.652], [3.407, 5.007, 6.876], [8.854, 4.558, 8.803], [0.836, 5.677, 11.995], [5.357, 8.448, 6.313], [9.045, 6.879, 14.437], [4.016, 9.436, 6.655], [4.446, 0.869, 13.174], [8.147, 7.855, 6.164], [7.968, 3.675, 6.544], [6.979, 1.038, 6.837], [7.304, 10.127, 7.658], [4.878, 2.385, 12.856], [5.045, 5.827, 10.24], [6.343, 1.562, 15.755], [4.506, 4.257, 7.791], [0.11, 7.644, 7.776], [5.345, 5.358, 8.705], [7.466, 8.225, 12.837], [3.329, 9.028, 8.103], [9.567, 7.525, 5.396], [6.842, 2.643, 7.172], [8.261, 3.6, 11.1], [8.806, 2.307, 14.835], [3.752, 9.09, 12.108], [7.718, 2.472, 15.971], [3.593, 5.225, 10.595], [2.313, 9.926, 14.226], [6.133, 5.097, 11.165], [1.258, 4.176, 12.426], [10.305, 9.09, 15.81], [10.33, 0.505, 13.627], [10.426, 3.647, 23.624], [3.464, 9.389, 18.194], [10.454, 7.925, 19.631], [10.424, 10.337, 22.098], [5.174, 9.219, 21.811], [6.804, 5.356, 19.976], [5.185, 6.756, 19.507], [5.174, 6.497, 21.612], [5.175, 3.967, 21.802], [6.922, 3.648, 23.621], [5.075, 8.003, 17.639], [8.674, 9.222, 21.805], [5.181, 1.466, 19.506], [6.924, 5.086, 22.092], [10.427, 6.453, 23.563], [10.422, 1.204, 23.575], [8.212, 2.449, 17.552], [1.673, 9.217, 21.806], [0.005, 5.416, 19.895], [3.526, 7.975, 19.692], [1.673, 7.745, 23.195], [3.331, 0.108, 19.848], [3.407, 4.099, 18.284], [8.675, 3.972, 21.809], [2.402, 4.388, 13.517], [0.002, 0.126, 19.924], [3.596, 1.083, 16.364], [6.985, 9.347, 18.199], [5.182, 1.246, 21.614], [8.674, 6.5, 21.609], [3.421, 8.893, 23.625], [8.858, 7.919, 17.744], [1.702, 2.831, 17.858], [5.199, 2.813, 17.859], [6.87, 4.079, 18.317], [1.674, 2.498, 23.2], [8.756, 6.699, 19.489], [5.174, 7.746, 23.198], [6.958, 7.851, 19.564], [4.352, 6.118, 15.004], [10.426, 5.084, 22.092], [3.425, 6.45, 23.567], [1.679, 6.494, 21.609], [10.422, 8.894, 23.622], [3.424, 10.331, 22.097], [10.488, 9.268, 18.024], [6.924, 6.454, 23.566], [6.925, 8.895, 23.624], [8.675, 1.252, 21.614], [1.564, 1.515, 19.525], [1.676, 3.965, 21.805], [7.261, 9.358, 16.147], [3.426, 3.645, 23.622], [3.425, 5.083, 22.092], [8.673, 7.75, 23.194], [5.176, 2.5, 23.196], [3.427, 1.203, 23.566], [8.658, 1.415, 19.466], [1.67, 1.245, 21.617], [6.952, 0.102, 19.961], [7.228, 6.666, 16.132], [6.924, 10.337, 22.099], [0.045, 4.263, 17.99], [1.556, 0.273, 17.8], [3.488, 5.417, 19.937], [8.675, 2.499, 23.201], [5.281, 10.479, 18.121], [10.276, 2.662, 19.407], [6.929, 1.205, 23.574], [1.757, 5.4, 18.024], [6.928, 2.635, 19.746], [1.714, 6.822, 19.489], [3.507, 3.828, 16.294], [7.104, 4.008, 16.023], [0.522, 8.238, 12.91], [3.416, 2.62, 19.709], [3.59, 4.606, 14.706], [6.274, 10.31, 14.937], [5.202, 5.408, 17.919], [8.392, 5.336, 15.508], [0.615, 9.52, 14.106], [5.403, 6.682, 16.286], [8.626, 5.101, 18.275], [8.739, 10.44, 18.106], [4.567, 3.12, 14.294], [7.232, 0.2, 13.5], [9.962, 4.706, 16.172], [1.96, 1.557, 16.54], [1.797, 8.218, 17.898], [8.64, 8.149, 15.816], [4.685, 2.404, 16.041], [0.83, 2.095, 15.424]]}, "structure_after_r2SCAN": {"cell_angstrom": [10.5, 10.5, 29.0], "elements": "O O O O O O Si Si O Si Si O Si Si O O O Si O O O O O Si O Si O O O O O O Si O O Si Si Si O Si O O O O Si O O O Si O O Si Si Si O Si O O O Si O Si O O O Si O O O Si O O O Hf O Hf O O Hf O O O O O Hf Hf O O O O O O Hf O Hf O O O O Hf O O O O O O Hf Hf Hf Hf O O Hf O O O Hf Hf O O O Hf O O O Hf Hf Hf O Hf O O O Hf Hf O O Hf O O O O O Hf O O O O Al Ga O Ga Al Ga O O O O O Al O Ga Al O", "tags": "01001011010111000000111110000110010111011001010100001110001000111111111121122112221212221211211211112221111212112222212221212222212112111211211111111111111111111111", "positions_angstrom": [[6.141, 8.973, 7.67], [0.073, 3.284, 12.918], [9.391, 1.949, 9.43], [10.166, 5.298, 6.624], [0.981, 7.76, 10.229], [6.963, 2.756, 8.782], [8.369, 3.208, 9.527], [10.307, 2.084, 13.996], [1.742, 6.793, 5.852], [4.77, 8.944, 10.826], [8.683, 5.002, 7.23], [8.67, 10.467, 11.409], [7.177, 4.237, 12.008], [3.777, 9.945, 13.526], [5.403, 3.307, 6.825], [3.148, 7.397, 8.029], [1.824, 9.548, 8.353], [3.17, 6.574, 6.624], [3.683, 3.306, 8.802], [4.172, 9.455, 9.419], [6.098, 9.787, 11.163], [7.788, 5.374, 13.089], [9.238, 7.032, 11.475], [3.283, 3.637, 10.377], [5.136, 7.393, 10.563], [0.199, 6.823, 6.374], [8.494, 9.266, 6.946], [4.538, 7.1, 5.896], [6.724, 8.22, 5.375], [4.211, 2.736, 11.367], [6.471, 2.926, 12.619], [7.877, 6.436, 7.009], [0.592, 8.653, 8.94], [1.768, 3.492, 10.918], [10.077, 9.801, 9.423], [9.024, 0.385, 9.893], [0.372, 7.256, 11.644], [7.38, 9.819, 12.143], [7.638, 0.006, 9.184], [8.368, 6.96, 12.81], [4.811, 9.359, 14.657], [3.407, 5.007, 6.876], [8.854, 4.558, 8.803], [0.8, 5.731, 11.916], [5.357, 8.448, 6.313], [9.154, 7.026, 14.255], [4.016, 9.436, 6.655], [4.518, 0.912, 13.192], [8.147, 7.855, 6.164], [7.968, 3.675, 6.544], [6.979, 1.038, 6.837], [7.304, 10.127, 7.658], [4.924, 2.418, 12.77], [5.072, 5.841, 10.236], [6.347, 1.726, 15.581], [4.506, 4.257, 7.791], [0.11, 7.644, 7.776], [5.345, 5.358, 8.705], [7.42, 8.26, 12.746], [3.329, 9.028, 8.103], [9.567, 7.525, 5.396], [6.842, 2.643, 7.172], [8.316, 3.62, 11.078], [8.8, 2.376, 14.626], [3.777, 9.129, 12.104], [7.73, 2.624, 15.758], [3.644, 5.209, 10.632], [2.332, 10.036, 14.182], [6.197, 5.151, 11.152], [1.248, 4.238, 12.308], [10.317, 9.243, 15.61], [10.384, 0.602, 13.431], [10.502, 3.966, 23.357], [3.53, 9.685, 17.889], [10.522, 8.192, 19.355], [10.5, 10.656, 21.832], [5.25, 9.538, 21.545], [6.878, 5.642, 19.7], [5.241, 7.037, 19.228], [5.25, 6.816, 21.346], [5.251, 4.286, 21.536], [6.998, 3.967, 23.355], [5.132, 8.237, 17.372], [8.75, 9.541, 21.539], [5.251, 1.735, 19.249], [7.0, 5.405, 21.826], [10.503, 6.772, 23.297], [10.498, 1.523, 23.309], [8.233, 2.643, 17.325], [1.749, 9.536, 21.54], [0.075, 5.694, 19.634], [3.599, 8.276, 19.414], [1.749, 8.064, 22.929], [3.391, 0.4, 19.564], [3.463, 4.371, 18.05], [8.751, 4.291, 21.543], [2.399, 4.442, 13.385], [0.068, 0.426, 19.698], [3.638, 1.274, 16.218], [7.073, 9.599, 17.99], [5.258, 1.565, 21.348], [8.75, 6.819, 21.343], [3.497, 9.212, 23.359], [8.887, 8.129, 17.517], [1.767, 3.077, 17.611], [5.26, 3.055, 17.622], [6.93, 4.339, 18.06], [1.75, 2.817, 22.934], [8.814, 6.937, 19.228], [5.25, 8.065, 22.932], [7.014, 8.122, 19.341], [4.409, 6.286, 14.726], [10.502, 5.403, 21.826], [3.501, 6.77, 23.301], [1.755, 6.813, 21.343], [10.498, 9.214, 23.356], [3.5, 10.65, 21.831], [10.548, 9.494, 17.741], [7.0, 6.773, 23.3], [7.001, 9.214, 23.358], [8.751, 1.571, 21.348], [1.626, 1.777, 19.272], [1.752, 4.284, 21.539], [7.329, 9.55, 15.96], [3.502, 3.964, 23.356], [3.501, 5.402, 21.826], [8.749, 8.069, 22.928], [5.252, 2.819, 22.93], [3.503, 1.522, 23.3], [8.728, 1.686, 19.209], [1.746, 1.564, 21.351], [7.028, 0.396, 19.71], [7.26, 6.834, 15.844], [7.0, 10.656, 21.833], [0.118, 4.51, 17.724], [1.574, 0.516, 17.563], [3.55, 5.716, 19.677], [8.751, 2.818, 22.934], [5.368, 10.717, 17.893], [10.332, 2.941, 19.136], [7.005, 1.524, 23.308], [1.819, 5.665, 17.76], [6.989, 2.926, 19.507], [1.793, 7.111, 19.21], [3.545, 4.032, 16.079], [7.132, 4.165, 15.773], [0.596, 8.32, 12.812], [3.484, 2.91, 19.471], [3.634, 4.774, 14.486], [6.24, 10.468, 14.823], [5.254, 5.652, 17.659], [8.417, 5.465, 15.224], [0.644, 9.63, 13.966], [5.432, 6.962, 15.985], [8.696, 5.332, 18.015], [8.826, 10.672, 17.884], [4.596, 3.26, 14.131], [7.226, 0.267, 13.395], [9.98, 4.826, 15.907], [1.999, 1.784, 16.323], [1.88, 8.478, 17.62], [8.644, 8.283, 15.607], [4.726, 2.604, 15.871], [0.827, 2.226, 15.226]]}, "run_times": ["melt and quench of 2 cells with the learned potential PET-MAD, 64 runs (164 atoms): 2,013 to 5,082 s each on 4 vCPUs (AMD EPYC, Intel Xeon).", "r²SCAN relaxation, 128 runs (164 atoms): 107 to 628 s each on 16 vCPUs (AMD EPYC, Intel Xeon).", "HSE06 single point, 4 runs (164 atoms): 346 to 918 s each on 16 vCPUs (AMD EPYC, Intel Xeon)."]}